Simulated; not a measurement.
{"formula": "C13H14Br2Ti", "space_group": "C2/c", "property": "Bader charges", "method": {"name": "r²SCAN+rVV10, with Bader's analysis of the density", "program": "our DFT code", "known_error": "In our tests on over 100 crystals, our DFT code's and VASP's mean charges of an element differed by 0.01 e in the median, and by about 0.3 e at most, in perchlorates, where our DFT code's match a calculation with all the electrons."}, "notes": ["Sites are numbered by element in the order of the structure's list, and are given only where an element's atoms differ by 0.05 e or more.", "A Bader charge is not an oxidation state: in a salt it's usually smaller, and in an alloy it also counts how the atoms share the space.", "Our own script averages the atoms' charges, and gives any maximum of the density on a bond between two like atoms of a non-metal or metalloid to those atoms."], "caution": "The crystal's structure or ground state is in some doubt; see the notes after the results.", "structure": {"cell": {"a": 13.058, "b": 9.601, "c": 10.814, "beta": 112.33}, "sites": [["Ti", "4e", 0, 0.1817, 0.25], ["C", "4e", 0, 0.4984, 0.25], ["C", "8f", 0.0155, 0.3932, 0.1533], ["C", "8f", 0.0237, 0.2002, 0.4837], ["C", "8f", 0.0709, 0.3169, 0.4443], ["C", "8f", 0.0903, 0.2008, 0.0917], ["C", "8f", 0.1024, 0.4109, 0.8145], ["C", "8f", 0.1148, 0.3177, 0.1781], ["H", "8f", 0.0679, 0.1236, 0.5579], ["H", "8f", 0.0905, 0.3403, 0.8869], ["H", "8f", 0.1166, 0.3487, 0.738], ["H", "8f", 0.1491, 0.125, 0.0858], ["H", "8f", 0.158, 0.3433, 0.4827], ["H", "8f", 0.1766, 0.4722, 0.8666], ["H", "8f", 0.1957, 0.3438, 0.2508], ["Br", "8f", 0.1533, 0.008, 0.3473]], "relaxed_in": "r²SCAN+rVV10", "starting_structure": "a measured one from the Crystallography Open Database"}, "values": {"mean_charges_e": {"Ti": 1.79, "C": -0.12, "H": 0.07, "Br": -0.61}, "charges_of_unlike_sites_e": {"C1": 0.12, "C2": -0.13, "C3": -0.14, "C4": -0.2, "C5": -0.13, "C6": -0.02, "C7": -0.19, "H1": 0.1, "H2": 0.04, "H3": 0.02, "H4": 0.11, "H5": 0.1, "H6": 0.0, "H7": 0.09}, "mean_basin_volumes_Å3": {"Ti": 8.9, "C": 10.0, "H": 6.6, "Br": 39.2}}, "ground_state": {"method": "r²SCAN+rVV10", "program": "our DFT code", "energy_above_hull_meV_per_atom": 114, "magnetic_order": "none"}, "notes_on_the_results": {"notes": ["The remaining notes are on the crystal's structure and ground state.", "In our tests on crystals of molecules, so narrow a gap in r²SCAN+rVV10 was typically 25 to 40% narrower than HSE06's."]}, "run_times": {"this_property": ["Our DFT code, r²SCAN+rVV10 single point with Bader charges (60 atoms, 75 k-points): 42 s on 16 vCPUs (Intel Xeon)."]}}